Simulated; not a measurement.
{"property": "binding of a point defect to a dislocation", "host": "GaP", "host_structure": "zinc-blende", "dislocation": "30° Shockley partial", "burgers_vector": "1/6⟨112⟩, 2.23 Å long", "line": "⟨110⟩", "glide_plane": "{111}", "core": "P core", "form": "glide set, with its core atoms paired along the line", "defect": "interstitial O", "series": ["Interstitials at the 30° Shockley partial (P core) in GaP, by defect", "Interstitial O at the dislocations of GaP, by dislocation"], "definition": "The defect's energy in the perfect crystal less that at its best place found at the core, each over the same cell without it, so that a positive value means attraction. The defect is defined by the atoms added and removed, and may take any shape. The main value has the Fermi level at the middle of each method's own gap, and on each side the charge that HSE06 makes stable there, among those found. The cores' own bands keep their filling.", "cell": "A periodic cell of 576 atoms, 15.4 Å long along the line, has two straight dislocations of opposite sign, joined by a ribbon of intrinsic stacking fault. Each lies 19 Å from the nearest other, and the cell was strained to cancel its mean stress, except along the line. The two cores are chemically unlike, and can carry opposite charges, which shifts each one's electrostatic potential. One dislocation takes the defect.", "method": "Plane-wave PAW DFT in our DFT code, at 0 K, with no vibrations or spin–orbit coupling. Every run has a cutoff of 330 eV (the middle of its fade, and below the program's default for many elements) and Gaussian smearing of 0.01 eV. r²SCAN relaxed the structures, at its own lattice. The values in HSE06 and a dielectric-dependent r²SCAN hybrid (10.7% exact exchange, which is 1/ε∞ in r²SCAN) are single points on those. Each supercell's energy follows our DFT code's search for lower electronic states, magnetic ones included. The reference is a perfect supercell of 576 atoms with the same length along the line. Forces are under 0.02 eV/Å, at the k-point (¼, ¼, ¼). Charged cells have Kumagai and Oba's correction, with r²SCAN's static permittivity (a mean of 11.4), and the two cells are aligned by the potential at the atoms farthest from the cores. A charge counts only where our own test finds its carriers bound to the defect, and not spread through the cell or along a core. A carrier that only a hybrid's own relaxation would trap is missed.", "search": "At the core the learned potential PET-MAD made 96 relaxations, from unlike hollows and other places and from random leaps. At each charge of the main search another learned potential relaxed 76 starts. In 112 more in all, the interstitial had changed places with a near atom. DFT relaxed 17 structures: the lowest of those, and at other charges its own lowest and some with a bond opened. The perfect crystal was searched likewise, with 9 in DFT.", "known_errors": "This kind of calculation missed its small check against measurements. In Si, r²SCAN binds neutral O 44% and neutral B 90% more strongly than measured, and neutral Au 53% more weakly, though measurements average over sites. A weaker check of sites, mostly against images of nitride alloys, passed with 9 of 10: in eight cases in GaN, AlN and diamond (four from one experiment) r²SCAN puts the solute on the observed side of the core, as its size alone would, and in GaN it picks the dislocation that gathers more Al, but not the one that gathers more Mg. Binding energies in other hosts, and the charge levels, are unchecked. In 15 repeats, a cell with 1.8 times the atoms changed r²SCAN's binding by 0.025 eV (3%) on average, and by up to 0.08 eV (20%) for a charged dopant in GaAs. In 5, a longer line changed it by 0.016 eV (1%) on average. In 29 random cases, two searches from different seeds, one twice as wide and neither with exchanges of atoms, gave main values within 0.05 eV in 25. For a vacancy and an interstitial in SiC they differed by 0.6 and 0.7 eV (19 and 66%). In 6 cases the energy at some charge differed by over 0.1 eV, so the other charges and the levels are less sure. On 67 bindings in 14 semiconductors, r²SCAN in VASP differed by 0.024 eV (2%) on average, and at most by 0.18 eV (43%), for Cu in InP. That leaves out five in which VASP ended in another spin state, and those in which it gave no value. In 58 tests of r²SCAN, PBEsol and RPBE on small cells, these settings gave forces within 0.5% of those at 600 eV with the default cores.", "charge": {"at_the_core": 0, "in_the_perfect_crystal": 0}, "binding_energy_eV": {"r²SCAN": 0.95, "HSE06": 0.96, "dielectric-dependent r²SCAN hybrid": 0.98}, "by_charge": {"+2": {"r²SCAN at the core": "changes the other dislocation's bonds, probably by passing carriers to it", "r²SCAN in the perfect crystal": "not calculated"}, "0": {"r²SCAN at the core": "1 P + 1 Ga at 1.59–1.86 Å, 0.0 μB", "r²SCAN in the perfect crystal": "1 P + 1 Ga at 1.57–1.82 Å, 0.0 μB", "binding_eV": {"r²SCAN": 0.95, "HSE06": 0.96}}, "−1": {"r²SCAN at the core": "1 P + 1 Ga at 1.57–1.86 Å, 1.0 μB", "r²SCAN in the perfect crystal": "4 Ga at 2.01–2.08 Å, 1.0 μB, and metastable, as freeing carriers to a band gains 1.31 eV"}, "−2": {"r²SCAN at the core": "1 P + 1 Ga at 1.60–2.01 Å, 0.0 μB", "r²SCAN in the perfect crystal": "4 Ga at 2.04–2.05 Å, 0.0 μB", "binding_eV": {"r²SCAN": 2.74, "HSE06": 2.76}}}, "charge_levels": {"about": "Transitions between the charges that count, in eV above the perfect crystal's valence edge, so with no shallow, hydrogen-like ones. HSE06 has only the charges that r²SCAN makes stable, or nearly so, in or near its gap, at the core or in the crystal. The core's are given only within the window in which the clean core stays neutral, as judged by the clean array's bands and by opening a bond to trap two carriers.", "r²SCAN": {"crystal's_gap": 1.85, "in_the_perfect_crystal": {"0/−2": 1.68}, "window": [0.29, 1.0], "at_the_core": {"0/−2": 0.79}, "binding_eV_with_the_Fermi_level_at_the_window's_ends": [0.95, 1.37]}, "HSE06": {"crystal's_gap": 2.23, "in_the_perfect_crystal": {"0/−2": 2.02}, "window": [0.36, 1.34], "at_the_core": {"0/−2": 1.13}, "binding_eV_with_the_Fermi_level_at_the_window's_ends": [0.96, 1.39]}}, "by_place": {"about": "r²SCAN's binding at each unlike place that it relaxed, with the charge 0 there and in the perfect crystal. It leaves out 1 where the defect didn't hold that charge or the other dislocation changed, which may be lower.", "columns": ["x from the core's middle (Å)", "y", "the clean site's volume (% over the crystal's)", "nearest atoms", "binding (eV)"], "rows": [[0.8, 2.3, 5.5, "1 P + 1 Ga at 1.59–1.86 Å", 0.95], [0.9, 2.3, 3.4, "1 P + 1 Ga at 1.59–1.86 Å", 0.9], [-0.7, 0.1, 3.0, "1 P + 1 Ga at 1.57–1.86 Å", 0.89], [-2.0, -0.6, 3.8, "1 P + 1 Ga at 1.60–1.85 Å", 0.65]]}, "structures_in_r²SCAN": {"about": "Of the main states. Atoms are given in Å from the guest, with z along the line, and at the core y normal to {111}. The crystal's nearest neighbours are 2.36 Å apart. An interstitial's clean site is the six nearest atoms of the clean cell. A Löwdin charge depends on its basis, and suits only a comparison of the two places.", "clean_core": {"period_ang": 7.71, "in_7.71_ang_of_line": {"rings_of_3_4_5_or_7_atoms": {"5": 3}, "atoms_without_their_four_usual_neighbours": {"P bonded to 3 Ga and 1 P": 2}}, "shortest_and_longest_bonds_ang": {"Ga–P": [2.31, 2.46], "P–P": [2.26, 2.26]}, "least_and_greatest_bond_angle_deg": [90, 126]}, "at_the_core": {"ang_from_the_core's_middle": 2.4, "side": "away from the extra half-plane (stretched)", "clean_site's_Voronoi_volume_percent_over_the_crystal's": 5.5, "nearest_atoms": "1 P + 1 Ga at 1.59–1.86 Å", "host_atoms_that_moved_over_0.3_bonds": 0, "Lowdin_charge_e": -0.73, "moment_added_to_the_cell_muB": 0.0, "atoms": ["O 0.00 0.00 0.00", "P 0.86 0.09 1.33", "Ga -0.65 1.11 -1.35", "Ga 1.06 -2.20 1.72", "P 0.74 0.28 -3.00", "Ga -0.48 1.03 2.95", "P -2.86 0.30 -1.47", "Ga 1.04 -2.02 -2.46", "Ga 3.02 1.06 1.14", "P 1.98 -2.84 -0.41", "P -0.48 3.44 -1.08", "P -2.75 0.31 2.48", "Ga -3.89 1.10 0.53", "Ga -3.04 -2.04 -1.89", "P -1.05 -3.05 2.60", "P 4.10 0.30 -0.80", "Ga 2.96 1.11 -2.78"]}, "in_the_perfect_crystal": {"nearest_atoms": "1 P + 1 Ga at 1.57–1.82 Å", "host_atoms_that_moved_over_0.3_bonds": 0, "Lowdin_charge_e": -0.74, "moment_added_to_the_cell_muB": 0.0, "relaxation_volume_from_the_cell's_pressure_ang3": 12.5, "atoms": ["O 0.00 0.00 0.00", "P 0.22 1.50 0.42", "Ga 0.25 -1.74 0.46", "Ga -0.90 2.13 -1.52", "P 1.41 -2.21 -1.50", "P -2.04 -2.21 0.49", "Ga 2.51 1.98 0.48", "Ga -0.87 1.97 2.44", "P 1.39 -2.11 2.45", "P 0.24 1.12 -3.34", "P -3.05 1.12 -1.44", "Ga 0.25 -1.26 -3.33", "Ga -3.04 -1.26 -1.43", "P 3.57 1.09 -1.44", "P -3.06 1.09 2.40", "Ga 3.58 -1.29 -1.44", "Ga -3.07 -1.29 2.41"]}}, "run_times": ["r²SCAN relaxation of the host alone in the dipole's cell, with a search for lower electronic states, in our DFT code (576 atoms): 46 s on one H200.", "a search of a defect's sites and shapes, with the learned potential PET-MAD, 2 runs (576 atoms): 340 to 916 s each on 16 vCPUs (AMD EPYC, Intel Xeon).", "r²SCAN relaxation of the defect in the dipole's cell, with a search for lower electronic states, in our DFT code, 17 runs (577 atoms): 43 to 139 s each on one H100.", "relaxations with a learned potential, and not DFT, 12 runs (577 atoms): 8 to 20 s each on one shared H100.", "r²SCAN relaxation of the host after the guest has left, in the dipole's cell, with a search for lower electronic states, in our DFT code, 2 runs (576 atoms): 42 to 67 s each on one H100.", "HSE06 single point of the defect in the dipole's cell, with a search for lower electronic states, in our DFT code, 2 runs (577 atoms): 98 to 100 s each on one H100.", "HSE06 single point of the host alone in the dipole's cell, with a search for lower electronic states, in our DFT code (576 atoms): 86 s on one H100.", "r²SCAN relaxation of carriers that the clean core traps, in the dipole's cell, with a search for lower electronic states, in our DFT code, 2 runs (576 atoms): 45 to 58 s each on one H200.", "HSE06 single point of carriers that the clean core traps, in the dipole's cell, with a search for lower electronic states, in our DFT code (576 atoms): 82 s on one H200.", "dielectric-dependent r²SCAN hybrid single point of the defect in the dipole's cell, with a search for lower electronic states, in our DFT code (577 atoms): 126 s on one H100.", "dielectric-dependent r²SCAN hybrid single point of the host alone in the dipole's cell, with a search for lower electronic states, in our DFT code (576 atoms): 116 s on one H200.", "r²SCAN relaxation of the host alone in the perfect supercell, with a search for lower electronic states, in our DFT code (576 atoms): 35 s on one H200.", "r²SCAN relaxation of the defect in the perfect supercell, with a search for lower electronic states, in our DFT code, 8 runs (577 atoms): 43 to 131 s each on one H200.", "r²SCAN relaxation of the defect in the perfect supercell, with a search for lower electronic states, in our DFT code (577 atoms): 48 s on one H100.", "HSE06 single point of the defect in the perfect supercell, with a search for lower electronic states, in our DFT code (577 atoms): 90 s on one H200.", "HSE06 single point of the host alone in the perfect supercell, with a search for lower electronic states, in our DFT code (576 atoms): 79 s on one H200.", "HSE06 single point of the defect in the perfect supercell, with a search for lower electronic states, in our DFT code (577 atoms): 99 s on one H100.", "dielectric-dependent r²SCAN hybrid single point of the defect in the perfect supercell, with a search for lower electronic states, in our DFT code (577 atoms): 122 s on one H200.", "dielectric-dependent r²SCAN hybrid single point of the host alone in the perfect supercell, with a search for lower electronic states, in our DFT code (576 atoms): 112 s on one H200."]}